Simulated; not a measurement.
{"formula": "SrAlPuO6", "space_group": "P-31c", "property": "electric field gradients and quadrupole couplings", "method": {"name": "r²SCAN+U (U = 1 eV on Pu)", "program": "dft", "known_error": "In our tests on 74 crystals, none a known magnet or with a U, 83 quadrupole couplings lay typically 10% from the measured ones, but small ones can be far off, and in four salts with nearly degenerate d orbitals Fe's Mössbauer splittings were mostly 1.6 to 3 times too large."}, "notes": ["The gradients are for atoms at rest. Vzz is the tensor's principal value of largest size. A coupling is the size of eQVzz/h, for the isotope's tabulated quadrupole moment Q (Stone, IAEA, INDC(NDS)-0833, 2021).", "Spin–orbit coupling is left out, which can move the gradients at and beside Pu. In our tests it moved some heavy elements' by next to nothing, and Bi's in Bi₂Se₃ by over half.", "The gradients are those of the magnetic state, whose order, uneven filling of the orbitals or slight distortion can give a site a gradient or an asymmetry that the structure's symmetry forbids. Where it makes a site's atoms differ, the largest is given. An NQR line leaves out the hyperfine field of that order, which would split it.", "The remaining notes are on the crystal's structure and ground state.", "With spin–orbit coupling a gap in r²SCAN+U is usually too narrow, so it needn't be nearer the real one than the gap without.", "r²SCAN+U can choose the wrong magnetic order, or give one to a crystal that really has none."], "caution": "The crystal's structure or ground state is in some doubt; see the notes after the results.", "structure": {"cell": {"a": 5.187, "c": 10.821}, "sites": [["Sr", "2b", 0, 0, 0], ["Al", "2c", "1/3", "2/3", 0.25], ["Pu", "2d", "2/3", "1/3", 0.25], ["O", "12i", 0.0121, 0.3764, 0.1509]], "relaxed_in": "r²SCAN+U (U = 1 eV on Pu)", "starting_structure": "a calculated one from the Alexandria database"}, "values": {"sites": {"Sr": {"Vzz_1e21_V_per_m2": -5.62, "asymmetry": 0.0, "isotope": "87Sr", "quadrupole_coupling_size_MHz": 41.5, "highest_NQR_line_MHz": 6.91}, "Al": {"Vzz_1e21_V_per_m2": -0.173, "asymmetry": 0.0, "Vzz_axis": "along c", "isotope": "27Al", "quadrupole_coupling_size_MHz": 0.614, "highest_NQR_line_MHz": 0.184}, "Pu": {"Vzz_1e21_V_per_m2": null}, "O": {"Vzz_1e21_V_per_m2": 4.95, "asymmetry": 0.45, "isotope": "17O", "quadrupole_coupling_size_MHz": 3.07, "highest_NQR_line_MHz": 0.887}}}, "ground_state": {"method": "r²SCAN+U", "program": "dft", "energy_above_hull_meV_per_atom": 128, "magnetic_order": "ferromagnetic", "kind_of_order_is_decided_in_this_method": false}, "notes_on_the_results": {"notes": ["In 10²¹ V/m², Vzz comes out as +22.8 (asymmetry 0.00) at Pu. That isn't given as a value, since the f shell may be partly filled, and this calculation can't be relied on for which of its orbitals are filled.", "By Löwdin's projections, Al's p orbital along the axis of Vzz holds 0.42 electrons, and the two across it 0.42 each on average. These counts move charge from anions to cations, so they compare only between sites with like neighbours, and to about 0.03 electron. In our tests an imbalance of under 0.2 electron followed the gradient poorly.", "The remaining notes are on the crystal's structure and ground state.", "The ground state's moments on plutonium are the spins alone, without the orbital moments that spin–orbit coupling brings. The real moments on plutonium, and their order, may be quite different, or they may vanish.", "The magnetic order is undecided, since the lowest states are too close to rank with confidence.", "The gap depends on the order: in r²SCAN+U and on the same k-points, another state, with opposed spins and no net moment, has a gap that is 0.06 eV wider.", "The electrons with a U may settle in several states, and this is the lowest that a search found in this cell."]}, "run_times": {"this_property": ["r²SCAN+U single point with electric field gradients (18 atoms, 196 k-points, spin-polarised): 10 s on 16 vCPUs (AMD EPYC).", "r²SCAN+U single point (18 atoms, 196 k-points, spin-polarised): 20 s on 16 vCPUs (Intel Xeon).", "Together these used 8.0 vCPU-minutes."]}}